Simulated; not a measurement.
{"formula": "Ti2Rh3Sn", "space_group": "P-3m1", "property": "Bader charges", "method": {"name": "r²SCAN, with Bader's analysis of the density", "program": "our DFT code", "known_error": "In our tests on over 100 crystals, our DFT code's and VASP's mean charges of an element differed by 0.01 e in the median, and by about 0.3 e at most, in perchlorates, where our DFT code's match a calculation with all the electrons."}, "notes": ["Sites are numbered by element in the order of the structure's list, and are given only where an element's atoms differ by 0.05 e or more.", "A Bader charge is not an oxidation state: in a salt it's usually smaller, and in an alloy it also counts how the atoms share the space.", "Our own script averages the atoms' charges, and gives any maximum of the density on a bond between two like atoms of a non-metal or metalloid to those atoms.", "Electrons between the atoms, as in an electride, count as an atom's unless the density has a maximum there.", "The values leave out spin–orbit coupling."], "values": {"mean_charges_e": {"Ti": 1.51, "Rh": -1.1, "Sn": 0.29}, "charges_of_unlike_sites_e": {"Rh1": -1.16, "Rh2": -1.01, "Rh3": -1.13}, "mean_basin_volumes_Å3": {"Ti": 9.5, "Rh": 18.9, "Sn": 17.6}}, "structure": {"cell": {"a": 4.384, "c": 11.21}, "sites": [["Ti", "1a", 0, 0, 0], ["Ti", "1b", 0, 0, 0.5], ["Ti", "2d", "1/3", "2/3", 0.1703], ["Rh", "2c", 0, 0, 0.2182], ["Rh", "2d", "1/3", "2/3", 0.4301], ["Rh", "2d", "1/3", "2/3", 0.9294], ["Sn", "2d", "1/3", "2/3", 0.6718]], "relaxed_in": "r²SCAN", "starting_structure": "a calculated one from the Alexandria database"}, "ground_state": {"method": "r²SCAN", "program": "our DFT code", "energy_above_hull_meV_per_atom": 50, "magnetic_order": "none"}, "run_times": {"this_property": ["Our DFT code, r²SCAN single point with Bader charges (12 atoms, 605 k-points): 36 s on 4 vCPUs (AMD EPYC)."]}}